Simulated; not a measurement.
{"formula": "YAgGa2", "space_group": "Cmcm", "property": "relaxed structure and formation energy", "method": {"name": "r²SCAN", "program": "dft", "known_error": "On alloys and other crystals with few anions or none in our tests, it missed measured formation enthalpies by 0.05 eV per atom and volumes by 1.5% on average. Its competing phases and elements may have used any of our builds. Put on one zero, their energies agreed within 0.13 meV per atom in nine of ten, but about one magnetic run in fifty ended in another state."}, "notes": ["A learned potential took the relaxation's first steps, and DFT finished it. No distortion of lower symmetry was looked for, except any that an order of spins or orbitals brings, so the crystal may be unstable against one.", "The hull is built from a list of measured and predicted phases of these elements, in the same method. Most of those were relaxed by a learned potential and then loosely by DFT, which in a few left the potential's cell as it was.", "In our tests the cohesive energies of 22 transition metals missed by 0.4 eV per atom on average, and a compound carries its elements' errors in proportion.", "The states at the Fermi level are averaged over about 0.1 eV.", "The formation energy is relative to hcp Y (ferromagnetic in r²SCAN, unlike the real metal; the moments lower that metal by about 40 meV per Y atom), fcc Ag and α-Ga."], "structure": {"cell": {"a": 4.515, "b": 10.4, "c": 6.589}, "sites": [["Y", "4c", 0, 0.0943, 0.25], ["Ag", "4c", 0, 0.7989, 0.25], ["Ga", "8f", 0, 0.3833, 0.0534]], "relaxed_in": "r²SCAN", "before_relaxation": {"source": "a calculated one from the Alexandria database", "space_group": "Cmcm", "cell": {"a": 4.551, "b": 10.47, "c": 6.647}, "sites": [["Y", "4c", 0, 0.0943, 0.25], ["Ag", "4c", 0, 0.8001, 0.25], ["Ga", "8f", 0, 0.3825, 0.0519]]}}, "values": {"formation_energy_eV_per_atom": -0.518, "energy_above_hull_meV_per_atom": 62, "cohesive_energy_eV_per_atom": 3.69, "band_gap_eV": 0.0, "states_at_fermi_level_per_eV_per_atom": 0.36, "unenhanced_sommerfeld_coefficient_mJ_per_K2_per_mol_of_atoms": 0.85, "density_g_per_cm3": 7.22, "volume_Å3_per_atom": 19.34, "magnetic_order": "none", "dimensions_of_bonding": 3, "is_polar": false, "nearest_neighbours_Å": {"Ga–Ga": 2.53, "Ag–Ga": 2.75, "Y–Ga": 3.02}, "neighbours": {"Y": "10 Ga (4 at 3.02, 2 at 3.27 and 4 at 3.40 Å) and 5 Ag (1 at 3.07, 2 at 3.10 and 2 at 3.48 Å)", "Ag": "6 Ga at 2.75 Å and 5 Y (1 at 3.07, 2 at 3.10 and 2 at 3.48 Å)", "Ga": "2 Ga at 2.53 and 2.59 Å, 3 Ag at 2.75 Å and 5 Y (2 at 3.02, 1 at 3.27 and 2 at 3.40 Å)"}, "shortest_distances_of_other_pairs_Å": {"Y–Y": 3.83}, "lowest_mixture_of_other_formulas": [{"formula": "YGa2", "space_group": "P6/mmm", "share_of_atoms": 0.75, "formation_energy_eV_per_atom": -0.773, "structure_is_from": "the Materials Project"}, {"formula": "Ag", "share_of_atoms": 0.25}], "energy_above_that_mixture_meV_per_atom": 62}, "notes_on_the_results": {"notes": ["Another structure of this formula, one built by analogy with a form of TbAgGa₂, in space group Pnma, lies 41 meV per atom below the crystal. That structure has a formation energy of −0.560 eV per atom and 19.1 Å³ per atom, and is listed with 16 atoms in its primitive cell. On its own mesh of k-points, that structure's gap is zero in r²SCAN.", "No lower state came from starting with parallel or opposed spins."]}, "run_times": {"relaxation_and_ground_state": ["The learned potential PET-MAD, first guess at the structure, which DFT may not use (8 atoms): 10 s on 4 vCPUs (Intel Xeon).", "r²SCAN single point, 7 runs (8 atoms): from 8 s (240 k-points, light settings) to 23 s (240 k-points, spin-polarised, light settings) on 4 vCPUs (Intel Xeon), summing to 2.0 min.", "r²SCAN single point, 4 runs (16 atoms, 120 k-points, spin-polarised, light settings): 8 to 23 s each on 16 vCPUs, summing to 65 s.", "r²SCAN relaxation, 2 runs (8 atoms): 7 s (240 k-points, 5 steps) and 9 s (600 k-points, 4 steps) on 16 vCPUs (Intel Xeon).", "r²SCAN single point with band energies (8 atoms, 300 k-points, bands at 262 k-points): 6 s on 16 vCPUs (AMD EPYC).", "Together these used 32 vCPU-minutes."]}}